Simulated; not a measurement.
{"formula": "CaCo3Si2", "space_group": "P6/mmm", "property": "relaxed structure and formation energy", "method": {"name": "r²SCAN", "program": "dft", "known_error": "On magnetic metals in our tests, it missed measured formation enthalpies by 0.08 eV per atom and volumes by 2% on average. Its competing phases and elements may have used any of our builds. Put on one zero, their energies agreed within 0.13 meV per atom in nine of ten, but about one magnetic run in fifty ended in another state."}, "notes": ["A learned potential took the relaxation's first steps, and DFT finished it. No distortion of lower symmetry was looked for, except any that an order of spins or orbitals brings, so the crystal may be unstable against one.", "The hull is built from a list of measured and predicted phases of these elements, in the same method. Most of those were relaxed by a learned potential and then loosely by DFT, which in a few left the potential's cell as it was.", "In our tests the cohesive energies of 22 transition metals missed by 0.4 eV per atom on average, and a compound carries its elements' errors in proportion.", "The states at the Fermi level are averaged over about 0.1 eV.", "The formation energy is relative to fcc Ca, ferromagnetic fcc Co (lower in r²SCAN than its usual form) and diamond Si.", "Our list of phases has no other structure of this formula, so none was compared.", "r²SCAN puts the magnetic metals Cr, Fe and Co too low in energy beside many of their compounds, so one that has been made can seem unstable, most of all where that element is among its competing phases. In our tests, the formation energies of CoSb, Co₂P, Zr₂Co, HfCo₂, FeGe, FeSi and Cr₃Si lay about 0.1 to 0.2 eV per atom above measured ones, but those of Pt's alloys with Cr or Fe (CrPt₃, FePt, FePt₃ and Fe₃Pt) lay about as far below.", "r²SCAN can give a metal moments that are too large, or that the real one lacks, and can choose the wrong order."], "caution": "Some of these results are doubtful; see the notes after them.", "structure": {"cell": {"a": 5.172, "c": 3.512}, "sites": [["Ca", "1a", 0, 0, 0], ["Co", "3g", 0.5, 0, 0.5], ["Si", "2c", "1/3", "2/3", 0]], "relaxed_in": "r²SCAN", "before_relaxation": {"source": "a calculated one from the Alexandria database", "space_group": "P6/mmm", "cell": {"a": 5.242, "c": 3.491}, "sites": [["Ca", "1a", 0, 0, 0], ["Co", "3g", 0.5, 0, 0.5], ["Si", "2c", "1/3", "2/3", 0]]}}, "values": {"formation_energy_eV_per_atom": -0.37, "energy_above_hull_meV_per_atom": 86, "cohesive_energy_eV_per_atom": 4.64, "band_gap_eV": 0.0, "states_at_fermi_level_per_eV_per_atom": 0.46, "unenhanced_sommerfeld_coefficient_mJ_per_K2_per_mol_of_atoms": 1.09, "density_g_per_cm3": 5.57, "volume_Å3_per_atom": 13.56, "magnetic_order": "antiferromagnetic", "kind_of_order_is_decided_in_this_method": true, "net_moment_μB_per_formula_unit": 0.0, "dimensions_of_bonding": 3, "is_polar": false, "nearest_neighbours_Å": {"Co–Si": 2.3, "Ca–Si": 2.99}, "neighbours": {"Ca": "6 Si at 2.99 Å, 12 Co at 3.13 Å and 2 Ca at 3.51 Å", "Co": "4 Si at 2.30 Å, 4 Co at 2.59 Å and 4 Ca at 3.13 Å", "Si": "6 Co at 2.30 Å, 3 Ca at 2.99 Å and 3 Si at 2.99 Å"}, "lowest_mixture_of_other_formulas": [{"formula": "CaCo2Si2", "space_group": "I4/mmm", "share_of_atoms": 0.833, "formation_energy_eV_per_atom": -0.547, "structure_is_from": "the Materials Project"}, {"formula": "Co", "share_of_atoms": 0.167}], "energy_above_that_mixture_meV_per_atom": 86}, "notes_on_the_results": {"notes": ["The relaxed crystal is itself among the listed phases, one from Alexandria.", "In its magnetic order, a distortion strains the crystal by up to 0.9%, which is averaged out in the structure that is given."]}, "run_times": {"relaxation_and_ground_state": ["The learned potential PET-OMat, first guess at the structure, which DFT may not use (6 atoms): 10 s on 4 vCPUs (AMD EPYC).", "r²SCAN single point, 15 runs: from 5 s (6 atoms, 490 k-points, light settings) to 30 s (12 atoms, 240 k-points, spin-polarised, light settings) on 4 vCPUs (AMD EPYC), summing to 3.9 min.", "r²SCAN single point (12 atoms, 700 k-points, spin-polarised): 20 s on 16 vCPUs (AMD EPYC).", "r²SCAN relaxation (6 atoms, 539 k-points, spin-polarised, 5 steps): 17 s on 4 vCPUs (AMD EPYC).", "r²SCAN relaxation, 6 runs (spin-polarised): from 12 s (6 atoms, 539 k-points, 4 steps) to 33 s (12 atoms, 700 k-points, 5 steps) on 16 vCPUs (AMD EPYC), summing to 2.1 min.", "r²SCAN single point with band energies (12 atoms, 700 k-points, bands at 262 k-points, spin-polarised): 40 s on 16 vCPUs (AMD EPYC).", "Together these used 67 vCPU-minutes."]}}